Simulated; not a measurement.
{"formula": "Ca3Al2Ge2", "space_group": "Immm", "property": "vacancy", "of": {"defect": "Al vacancy", "charge": 0}, "method": {"name": "r²SCAN supercell, relaxed in a fixed cell", "program": "dft", "known_error": "In 25 pure metals the vacancy's energy was 0.3 eV from the measured one on average and up to 1.1 eV off; no alloy or metallic compound was checked, and of magnetic compounds only two oxides, whose O vacancies were 0.3 and 0.9 eV too high."}, "notes": ["It is in a supercell of 49 atoms that repeats every 10.0 Å.", "Its cell was run without spin, so no moment was looked for.", "In the compound the chemical potential of Al is at most its element's, and wherever it is lower, the vacancy costs less by as much."], "values": {"formation_energy_with_its_atom_put_in_its_element_eV": 1.44, "the_same_with_no_atom_moved_eV": 1.76, "element_as": "fcc Al (space group Fm-3m)", "change_of_net_moment_muB": null}, "structure": {"cell": {"a": 4.107, "b": 4.568, "c": 18.511}, "sites": [["Ca", "2a", 0, 0, 0], ["Ca", "4j", 0.5, 0, 0.1858], ["Al", "4i", 0, 0, 0.4319], ["Ge", "4j", 0.5, 0, 0.3544]], "relaxed_in": "r²SCAN", "starting_structure": "a calculated one from the Materials Project"}, "ground_state": {"method": "r²SCAN", "program": "dft", "energy_above_hull_meV_per_atom": 0, "magnetic_order": "none"}, "notes_on_the_results": {"notes": ["Relaxing moves the nearest atoms: 2 Ge by 0.04 Å outwards; 1 Al by 0.08 Å inwards.", "A learned potential (PET-OMat) gave DFT its first guess, and found no other low minimum by pushing the atoms around this vacancy."]}, "run_times": {"this_property": ["The learned potential PET-OMat, relaxations of a supercell with a vacancy (48 atoms, 1 defect position): 21 s on 16 vCPUs (Intel Xeon).", "r²SCAN relaxation in a fixed cell, 2 runs (18 k-points, 4 steps): 41 s (49 atoms) and 48 s (48 atoms) on 16 vCPUs (AMD EPYC).", "r²SCAN single point, 3 runs: from 25 s (7 atoms, 840 k-points) to 2.4 min (48 atoms, 120 k-points) on 16 vCPUs (AMD EPYC), summing to 3.4 min.", "r²SCAN single point (7 atoms, 126 k-points): 11 s on 4 vCPUs (AMD EPYC).", "Together these used 85 vCPU-minutes.", "Its runs, timed or not, include those on the perfect crystal, but not any shared ones behind its element's energy."]}}